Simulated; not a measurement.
{"series": "adsorption of a growth species, as the face changes (reaction: P₂(g) → P₂*; crystal: InP; cover: none)", "what_changes": "the face", "about": "These values are gathered from the members' own records, and the series may have further members that aren't given here. A pair of members is compared in the methods that have both. The methods disagree on it if two put it in opposite orders, each by more than any stated margin, and it's otherwise too close to tell if one is within that margin. Signs are counted likewise. A percentage is null where the mean size is within the margin. Agreement between methods doesn't show that they're right.", "quantities": [{"quantity": "the adsorption energy, in eV", "methods_and_checks": ["Plane-wave PAW DFT on slabs in the DFT code, with no zero-point terms. A learned potential proposed the structures, r²SCAN+rVV10 converged them, and any other method is a single point on those. This sort of step hasn't been checked against measurements. Where 17 of our saddles' energies from the gas were set against experiments, mostly for small molecules on silicon and metals, r²SCAN+rVV10 was off by 0.38 eV on average (70% of their mean size), and too low in 16. On the same structures the error was 0.30 eV (55%) in rev-vdW-DF2, 0.28 eV (51%) in RPBE. RPBE has no dispersion term, so can put a state that dispersion binds, as it does a large adsorbed molecule, far too high. The methods' agreement is therefore also counted without it."], "members": [{"member": "(001)-2×4 with mixed dimers", "note": "Its own record lists a doubt. It opens a bond of the surface's as it binds.", "r²SCAN+rVV10": -2.52, "HSE06-D3(BJ)": -2.84, "rev-vdW-DF2": -2.11, "RPBE": -1.58}, {"member": "(111)A-2×2", "r²SCAN+rVV10": -1.1, "HSE06-D3(BJ)": -1.36, "rev-vdW-DF2": -0.94, "RPBE": -0.4, "ωB97M-V": -0.75}], "agreement": {"margin": 0.03, "all methods but RPBE": {"on_each_member's_sign": {"agree": 2, "disagree": 0}, "on_each_pair's_order": {"agree": 1, "disagree": 0}}, "all methods": {"on_each_member's_sign": {"agree": 2, "disagree": 0}, "on_each_pair's_order": {"agree": 1, "disagree": 0}}, "HSE06-D3(BJ) against r²SCAN+rVV10": {"on_each_member's_sign": {"agree": 2, "disagree": 0}, "on_each_pair's_order": {"agree": 1, "disagree": 0}, "mean_difference": -0.29, "mean_absolute_difference_as_percent_of_the_mean_size": 16.0, "mean_absolute_difference_in_changes_between_members_as_percent_of_their_mean_size": 4.2}, "rev-vdW-DF2 against r²SCAN+rVV10": {"on_each_member's_sign": {"agree": 2, "disagree": 0}, "on_each_pair's_order": {"agree": 1, "disagree": 0}, "mean_difference": 0.285, "mean_absolute_difference_as_percent_of_the_mean_size": 15.7, "mean_absolute_difference_in_changes_between_members_as_percent_of_their_mean_size": 17.6}, "RPBE against r²SCAN+rVV10": {"on_each_member's_sign": {"agree": 2, "disagree": 0}, "on_each_pair's_order": {"agree": 1, "disagree": 0}, "mean_difference": 0.82, "mean_absolute_difference_as_percent_of_the_mean_size": 45.3, "mean_absolute_difference_in_changes_between_members_as_percent_of_their_mean_size": 16.9}}}]}